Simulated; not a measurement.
{"formula": "BaIn2Te4", "space_group": "Cccm", "property": "orbital make-up of the electronic states", "method": {"name": "r²SCAN+rVV10, with Löwdin's projections of the states", "program": "our DFT code", "known_error": "In our tests on 61 crystals, our DFT code and VASP agreed within 0.05 eV on a centre and 1 point on a share nine times in ten, but another choice of orbitals often changes a share by 10 to 60% of itself, and typically moves a centre by 0.1 eV, or by 0.3 for an early metal's d and 0.7 for a metal's p."}, "notes": ["Our DFT code projects the states on free atoms' orbitals, made orthogonal by Löwdin's method, and our own script averages over energy, so counts and shares are approximate.", "A shell's centre is the mean energy of the middle 80% of its filled states, over all its element's atoms, and its marks are the means around their 10% and 90% points. Its count includes its share of the bonds, so a formally empty shell has one too.", "Energies are from the valence-band top, and states are counted down to −17 eV. A shell may have gaps between its marks, so its centre is a mean and needn't be a level. Weight in a distant band can pull a mark far out, and the centre too.", "The shares of the highest filled and the lowest empty state are means over any states that are degenerate with them. Those within 0.3 eV can differ, since a flatter band nearby can outweigh that state.", "The rest of the states lies in shells that aren't named, such as most elements' outer s, or in no orbital, as between the atoms. Most metals' empty p shells aren't projected on, so their neighbours' counts and shares take in part of that weight.", "The empty d shell of Ba is projected on for the shares, and not for the counts.", "The d shell of Ba is wide enough to take in part of the neighbours' states, so its weight in the filled states can be too high.", "These states are calculated without spin–orbit coupling, which would split Ba 5p, In 5p and Te 5p.", "The remaining notes are on the crystal's structure and ground state.", "The gap in r²SCAN+rVV10 is typically 20 to 30% too narrow, by our tests.", "With spin–orbit coupling a gap in r²SCAN+rVV10 is usually too narrow, so it needn't be nearer the real one than the gap without."], "structure": {"cell": {"a": 7.177, "b": 12.089, "c": 12.185}, "sites": [["Ba", "4a", 0, 0, 0.25], ["In", "8l", 0.0017, 0.2611, 0], ["Te", "8k", 0.25, 0.25, 0.1787], ["Te", "8l", 0.2343, 0.9284, 0]], "relaxed_in": "r²SCAN+rVV10", "starting_structure": "a calculated one from the Materials Project"}, "values": {"filled_shells": {"Ba 5p": {"electrons_per_atom": 6.0, "centre_eV": -12.9, "lower_mark_eV": -13.0, "upper_mark_eV": -12.5}, "In 5s": {"electrons_per_atom": 1.1, "centre_eV": -5.47, "lower_mark_eV": -10.8, "upper_mark_eV": -3.3}, "In 5p": {"electrons_per_atom": 1.7, "centre_eV": null, "lower_mark_eV": null, "upper_mark_eV": -1.1}, "Te 5s": {"electrons_per_atom": 1.8, "centre_eV": -10.22, "lower_mark_eV": -11.2, "upper_mark_eV": -7.0}, "Te 5p": {"electrons_per_atom": 4.6, "centre_eV": -1.57, "lower_mark_eV": -4.1, "upper_mark_eV": -0.5}}, "shares_within_0.3_eV_of_the_valence_band_top_percent": {"Te 5p": 92, "In 5p": 4, "Ba 5d": 2, "Te 5s": 1, "the rest": 2}, "shares_within_0.3_eV_of_the_conduction_band_bottom_percent": {"In 5s": 45, "Te 5p": 36, "Ba 5d": 14, "In 5p": 2, "the rest": 3}, "shares_of_the_highest_filled_state_percent": {"Te 5p": 94, "In 5p": 2, "Ba 5d": 1, "Te 5s": 1, "the rest": 1}, "shares_of_the_lowest_empty_state_percent": {"In 5s": 48, "Te 5p": 34, "Ba 5d": 15, "the rest": 3}}, "ground_state": {"method": "r²SCAN+rVV10", "program": "our DFT code", "energy_above_hull_meV_per_atom": 0, "magnetic_order": "none"}, "notes_on_the_results": {"notes": ["Part of In 5p lies far down, among the s bands, which pull its lower mark down to −10.4 eV, and can pull its centre too, which comes out at −4.27 eV, so neither is given as a value.", "The highest energy at which Ba 5p holds most of the states is −12.80 eV, and the next band begins 1.40 eV above that."]}, "run_times": {"this_property": ["Our DFT code, r²SCAN+rVV10 single point with density of states, 2 runs (14 atoms, 48 k-points, 405-point k-mesh for the density of states): 29 to 40 s each on 16 vCPUs (AMD EPYC).", "Of these, the runs added for the analysis of the shells used 11 vCPU-minutes.", "Of these, the runs added for the analysis of the band edges used 7.7 vCPU-minutes."]}}